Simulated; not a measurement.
{"material": "amorphous SiO₂/largely crystalline HfO₂ with an oxide layer of 75% Ho and 25% Ce", "family": "dipole layers between amorphous silica and largely crystalline hafnia", "design": {"dopant": "Ho", "codopant": "Ce", "share": 25}, "added_cations_1e14_per_cm2": {"Ce": 1.81, "Ho": 5.44}, "method": "Learned potentials made this structure. NEP89 quenched the two films, and PET-MAD relaxed them, and then, with every mass set to 25 u, melted the middle of the stack at 5000 K, held it at 3200 K for 4.5 ps, cooled it to 1400 K in 9 ps and then to 100 K, and relaxed it. r²SCAN in our DFT code at 500 eV (PAW, Γ point, dipole correction) then relaxed it for up to 12 steps, towards 0.12 eV/Å. Atoms tagged 0 stayed where the potentials put them, and those tagged 2 moved as one body. The undoped stacks' and crystalline oxides' values were calculated beforehand in our DFT code, with the same PAW files. A threshold shift is the vacuum step of a blank, which is the same stack with a layer of HfO₂, less this stack's. The learned potential is poor for open 4f shells, so it melted Y in place of Ho, and only the DFT relaxation tells the two apart. There Ho is trivalent, with its 4f electrons held in the core, so their levels are left out of the gap.", "check_against_measurements": "This method missed its check: for six elements, differences between mean shifts were 0.32 V off, where 0.25 was allowed and predicting no change gives 0.44. That supports a large change's direction, and not its size. The other quantities are unchecked. No measured shift was compared for Ce. No measured shift was compared for Ho.", "limits": "There is no silicon channel, gate metal or fixed charge, and the layer was put at the interface by hand. The potentials have no explicit long-range electrostatics. PET-MAD's energies favour large dipoles more than r²SCAN's do, so it probably exaggerates differences between layers. The slab's free faces can set its gap. The melt's height is fixed by an assumed volume for each oxide, which the added thickness mostly repeats.", "note": "This is one small glass. Its step scatters from glass to glass by 0.6 to 1.2 V, depending on the layer, so only the mean of many is a prediction. A state's shares are as our DFT code divides it among the atoms, and another division would give other shares.", "caution": "Some of these results are doubtful; see the notes after them.", "zero_of_the_shifts": "The blank only adds HfO₂ to HfO₂, which should shift nothing, yet its vacuum step lies 0.26 ± 0.05 V from that of the stack with no layer, for an unknown cause. So the zero of these shifts is unsure by about that much, and those from the blank were mostly more negative than the measured ones.", "threshold_shift_of_all_cells_V": {"mean": -0.411, "standard_error": 0.067, "cells": 126, "mean_from_the_stack_with_no_layer": -0.133}, "r2SCAN": {"vacuum_step_hafnia_less_silica_eV": -0.903, "slab_gap_eV": 1.156, "highest_filled_state_shares": {"O": 0.93, "Si": 0.0, "Hf": 0.05, "Ho": 0.01, "Ce": 0.0}, "lowest_empty_state_shares": {"O": 0.03, "Si": 0.0, "Hf": 0.0, "Ho": 0.0, "Ce": 0.97}, "threshold_shift_V": -0.919, "largest_force_left_eV_per_angstrom": 0.339, "dopants": {"Ce": {"effective_coordination_number": 4.35, "oxygen_bond_angstrom": 2.203, "share_of_its_oxygens_on_Si": 0.6, "share_of_its_oxygens_on_Hf": 0.5}, "Ho": {"effective_coordination_number": 5.11, "oxygen_bond_angstrom": 2.255, "share_of_its_oxygens_on_Si": 0.77, "share_of_its_oxygens_on_Hf": 0.38}}, "Si_O_Si_bridges": 35, "oxygens_on_one_Si": 27, "O_O_bonds": 0}, "structure_from_the_learned_potentials": {"cell_angstrom": [10.5, 10.5, 29.0], "elements": "O O Si O O O O O O Si Si Si Si O O Si O Si O O O Si Si O O Si O O Si O O O O Si O Si Si O O Si O O O O O O O O Si O O O Si O O O O Si Si Si Si O Si Si O O O O O Si O O Hf O O Hf O Hf Hf O O O Hf Hf O O Hf O Hf O Hf O O O Hf O Hf O O O O O Hf O O O O O O O O O O O O O O O O Hf O O Hf Hf O O O Hf O O Hf Hf O O O Hf O O Hf Hf O Hf Hf Hf Ho O Ho O O O Ho Ho O O Ho O O Ho Ce O O O O O Ce", "tags": "110010010100100011101110111010101001111001101001011001010110000100111010212121212121211122222212111112212222111211112111111211222211222212212122111111111111111111111", "positions_angstrom": [[3.056, 1.749, 12.295], [4.339, 8.395, 9.795], [0.344, 5.976, 6.079], [9.718, 9.804, 5.267], [4.316, 2.701, 10.238], [4.152, 6.838, 7.766], [7.251, 0.693, 5.152], [7.476, 6.379, 11.493], [0.529, 8.757, 7.386], [6.223, 10.412, 12.757], [0.458, 9.596, 8.758], [3.5, 6.407, 6.338], [4.22, 5.269, 11.687], [6.832, 5.11, 6.629], [0.654, 3.058, 7.81], [5.507, 4.121, 6.497], [6.957, 0.035, 9.595], [1.223, 8.629, 11.335], [7.983, 5.66, 9.022], [6.113, 8.684, 7.771], [0.24, 9.67, 12.116], [5.288, 3.813, 9.589], [0.169, 2.974, 14.674], [4.323, 5.068, 5.882], [10.16, 6.32, 16.586], [2.32, 9.005, 16.22], [6.679, 2.236, 16.4], [5.189, 3.599, 8.005], [0.51, 2.084, 9.086], [5.562, 2.706, 5.625], [9.57, 4.183, 14.468], [8.28, 10.356, 7.355], [6.162, 1.48, 12.174], [6.818, 10.139, 8.038], [4.544, 0.043, 5.235], [2.921, 2.764, 11.08], [9.726, 2.225, 18.102], [4.328, 6.859, 12.032], [9.571, 9.268, 9.574], [5.759, 1.071, 5.788], [3.595, 9.379, 7.386], [4.765, 5.238, 10.141], [6.824, 3.741, 10.242], [9.48, 6.137, 7.008], [2.317, 10.067, 17.483], [8.721, 3.647, 7.359], [3.735, 7.748, 5.376], [1.592, 9.075, 9.796], [0.486, 8.895, 5.752], [9.159, 4.432, 11.26], [0.818, 2.901, 13.171], [1.92, 6.02, 6.556], [4.563, 8.34, 8.19], [7.677, 10.243, 15.969], [1.916, 9.595, 5.307], [2.761, 4.413, 11.567], [0.292, 7.362, 5.182], [4.163, 8.382, 11.404], [7.154, 0.86, 17.039], [8.717, 0.44, 5.883], [3.476, 9.358, 5.757], [0.119, 4.393, 5.6], [10.071, 3.192, 6.594], [7.893, 5.087, 10.555], [9.642, 1.796, 5.882], [0.574, 0.648, 8.382], [5.102, 4.516, 12.796], [1.667, 2.464, 10.134], [6.681, 4.882, 15.456], [8.234, 5.179, 7.496], [2.702, 8.769, 12.008], [5.866, 0.78, 7.385], [6.615, 5.934, 22.322], [10.071, 5.568, 20.221], [4.866, 7.047, 22.031], [5.54, 3.827, 16.865], [6.614, 4.561, 23.794], [4.489, 3.966, 19.734], [1.367, 3.27, 23.422], [4.129, 3.554, 15.591], [3.117, 4.561, 23.793], [1.466, 5.919, 14.105], [8.366, 8.52, 23.418], [1.447, 10.198, 19.386], [1.368, 9.776, 21.835], [2.309, 7.395, 16.752], [8.159, 4.54, 19.703], [6.738, 7.839, 16.804], [3.115, 5.934, 22.319], [3.115, 9.811, 23.794], [10.116, 0.687, 22.318], [10.116, 4.564, 23.795], [3.116, 2.12, 23.848], [6.616, 7.37, 23.847], [2.796, 6.947, 18.726], [1.367, 4.525, 21.838], [8.605, 5.064, 16.048], [6.661, 0.555, 20.222], [4.476, 8.092, 18.805], [8.474, 6.796, 14.769], [6.746, 5.934, 20.262], [8.364, 4.525, 21.839], [8.366, 3.27, 23.421], [7.784, 5.546, 17.949], [10.116, 2.122, 23.846], [3.115, 7.37, 23.844], [4.866, 1.799, 22.031], [10.116, 7.373, 23.846], [6.501, 3.459, 19.408], [9.22, 8.958, 18.113], [7.764, 10.035, 12.346], [8.364, 9.775, 21.834], [9.254, 3.353, 17.056], [6.169, 8.174, 14.056], [8.42, 1.116, 18.151], [3.254, 0.241, 20.068], [8.365, 7.05, 22.03], [3.111, 5.668, 20.243], [4.315, 2.74, 18.079], [1.396, 5.647, 15.993], [4.841, 5.431, 18.172], [2.71, 3.095, 20.013], [6.295, 6.952, 18.538], [6.615, 0.684, 22.321], [3.794, 9.027, 15.581], [6.812, 8.594, 19.646], [10.115, 9.813, 23.787], [1.367, 8.52, 23.418], [4.865, 9.772, 21.837], [1.367, 1.802, 22.031], [8.339, 9.958, 19.68], [1.123, 4.26, 19.784], [4.867, 4.523, 21.836], [6.617, 2.12, 23.847], [6.616, 9.811, 23.793], [4.866, 8.518, 23.42], [1.548, 8.253, 19.398], [8.366, 1.801, 22.03], [3.115, 0.685, 22.322], [5.74, 9.186, 15.622], [1.365, 7.05, 22.029], [5.114, 9.917, 19.586], [10.115, 5.936, 22.322], [4.867, 3.269, 23.42], [0.485, 5.005, 12.455], [2.966, 1.156, 14.935], [2.595, 2.043, 16.812], [9.814, 3.104, 19.507], [10.136, 0.249, 20.195], [0.684, 1.52, 18.039], [6.584, 6.188, 13.643], [4.543, 2.26, 13.86], [5.68, 0.276, 14.245], [10.395, 1.442, 15.037], [8.867, 8.396, 11.328], [1.794, 5.163, 18.093], [5.21, 9.45, 11.938], [1.34, 0.535, 13.656], [9.154, 8.417, 16.123], [9.596, 2.095, 9.853], [0.405, 7.21, 11.437], [1.007, 9.214, 15.293], [1.24, 3.591, 15.807], [5.863, 0.05, 17.707], [7.886, 1.497, 10.833]]}, "structure_after_r2SCAN": {"cell_angstrom": [10.5, 10.5, 29.0], "elements": "O O Si O O O O O O Si Si Si Si O O Si O Si O O O Si Si O O Si O O Si O O O O Si O Si Si O O Si O O O O O O O O Si O O O Si O O O O Si Si Si Si O Si Si O O O O O Si O O Hf O O Hf O Hf Hf O O O Hf Hf O O Hf O Hf O Hf O O O Hf O Hf O O O O O Hf O O O O O O O O O O O O O O O O Hf O O Hf Hf O O O Hf O O Hf Hf O O O Hf O O Hf Hf O Hf Hf Hf Ho O Ho O O O Ho Ho O O Ho O O Ho Ce O O O O O Ce", "tags": "110010010100100011101110111010101001111001101001011001010110000100111010212121212121211122222212111112212222111211112111111211222211222212212122111111111111111111111", "positions_angstrom": [[3.162, 1.691, 12.197], [4.35, 8.372, 9.787], [0.344, 5.976, 6.079], [9.718, 9.804, 5.267], [4.451, 2.703, 10.258], [4.152, 6.838, 7.766], [7.251, 0.693, 5.152], [7.503, 6.354, 11.488], [0.529, 8.757, 7.386], [6.411, 10.091, 12.898], [0.458, 9.596, 8.758], [3.5, 6.407, 6.338], [4.343, 5.279, 11.672], [6.832, 5.11, 6.629], [0.654, 3.058, 7.81], [5.507, 4.121, 6.497], [6.946, 0.03, 9.588], [1.313, 8.623, 11.302], [7.978, 5.682, 9.009], [6.113, 8.684, 7.771], [0.318, 9.63, 12.099], [5.382, 3.83, 9.58], [0.356, 2.977, 14.486], [4.323, 5.068, 5.882], [10.322, 6.401, 16.291], [2.492, 8.999, 15.991], [6.98, 2.286, 16.129], [5.189, 3.599, 8.005], [0.544, 2.085, 9.096], [5.562, 2.706, 5.625], [9.776, 4.204, 14.304], [8.28, 10.356, 7.355], [6.36, 1.293, 12.229], [6.818, 10.139, 8.038], [4.544, 0.043, 5.235], [3.015, 2.758, 11.027], [9.947, 2.283, 17.907], [4.45, 6.879, 12.044], [9.587, 9.244, 9.582], [5.759, 1.071, 5.788], [3.595, 9.379, 7.386], [4.873, 5.264, 10.123], [6.919, 3.726, 10.236], [9.48, 6.137, 7.008], [2.478, 10.055, 17.249], [8.721, 3.647, 7.359], [3.735, 7.748, 5.376], [1.632, 9.105, 9.768], [0.486, 8.895, 5.752], [9.294, 4.537, 11.167], [0.978, 2.898, 12.981], [1.92, 6.02, 6.556], [4.563, 8.34, 8.19], [7.959, 10.264, 15.746], [1.916, 9.595, 5.307], [2.892, 4.404, 11.532], [0.292, 7.362, 5.182], [4.234, 8.395, 11.389], [7.443, 0.913, 16.773], [8.717, 0.44, 5.883], [3.476, 9.358, 5.757], [0.119, 4.393, 5.6], [10.071, 3.192, 6.594], [7.957, 5.086, 10.531], [9.642, 1.796, 5.882], [0.574, 0.648, 8.382], [5.259, 4.551, 12.761], [1.777, 2.488, 10.053], [6.825, 4.986, 15.281], [8.234, 5.179, 7.496], [2.777, 8.777, 11.994], [5.866, 0.78, 7.385], [6.846, 5.928, 22.054], [10.312, 5.567, 19.932], [5.098, 7.042, 21.762], [5.774, 3.796, 16.67], [6.845, 4.555, 23.526], [4.724, 3.991, 19.495], [1.599, 3.265, 23.154], [4.344, 3.475, 15.413], [3.348, 4.556, 23.524], [1.683, 5.915, 13.898], [8.598, 8.515, 23.149], [1.686, 10.143, 19.17], [1.6, 9.77, 21.567], [2.462, 7.391, 16.51], [8.424, 4.568, 19.406], [6.93, 7.798, 16.486], [3.346, 5.928, 22.051], [3.347, 9.805, 23.526], [10.348, 0.682, 22.05], [10.347, 4.558, 23.526], [3.348, 2.115, 23.58], [6.848, 7.364, 23.578], [3.068, 6.922, 18.439], [1.599, 4.519, 21.57], [8.76, 5.145, 15.801], [6.888, 0.559, 19.942], [4.713, 8.141, 18.456], [8.609, 6.824, 14.453], [6.946, 5.906, 19.992], [8.596, 4.52, 21.571], [8.598, 3.264, 23.153], [8.066, 5.676, 17.717], [10.348, 2.116, 23.578], [3.347, 7.364, 23.576], [5.098, 1.793, 21.763], [10.348, 7.367, 23.577], [6.748, 3.515, 18.973], [9.428, 8.967, 17.836], [7.949, 9.934, 12.269], [8.596, 9.769, 21.566], [9.44, 3.487, 16.954], [6.49, 8.559, 13.818], [8.668, 1.146, 17.911], [3.488, 0.237, 19.812], [8.597, 7.044, 21.762], [3.351, 5.668, 19.976], [4.542, 2.717, 17.87], [1.552, 5.65, 15.772], [5.044, 5.463, 17.909], [2.961, 3.106, 19.779], [6.526, 6.955, 18.287], [6.847, 0.679, 22.053], [3.982, 8.974, 15.377], [7.033, 8.598, 19.374], [10.347, 9.808, 23.519], [1.599, 8.515, 23.15], [5.097, 9.766, 21.568], [1.599, 1.796, 21.763], [8.571, 9.959, 19.418], [1.36, 4.237, 19.532], [5.098, 4.517, 21.568], [6.848, 2.114, 23.579], [6.848, 9.806, 23.524], [5.098, 8.512, 23.152], [1.84, 8.213, 19.171], [8.597, 1.795, 21.762], [3.347, 0.679, 22.054], [5.881, 9.27, 15.634], [1.597, 7.044, 21.761], [5.336, 9.913, 19.366], [10.347, 5.93, 22.054], [5.098, 3.264, 23.152], [0.634, 5.009, 12.29], [3.113, 1.111, 14.789], [2.809, 2.093, 16.619], [10.029, 3.073, 19.36], [10.37, 0.223, 19.922], [0.917, 1.627, 17.805], [6.62, 6.364, 13.562], [4.706, 2.169, 13.706], [5.813, 0.318, 14.278], [10.523, 1.454, 14.83], [9.005, 8.272, 11.322], [2.035, 5.138, 17.827], [5.27, 9.485, 11.878], [1.499, 0.562, 13.475], [9.403, 8.49, 15.813], [9.679, 2.099, 9.943], [0.527, 7.19, 11.372], [1.176, 9.218, 15.069], [1.442, 3.579, 15.596], [6.123, 0.079, 17.412], [7.943, 1.366, 10.89]]}, "notes_on_the_results": {"known_limit": "Where our DFT code holds a lanthanide's 4f shell in the core, it uses pslibrary's PAW files with an added f projector. That projector was set by agreement with VASP, so a repeat in VASP isn't wholly independent. "}, "run_times": ["melt and quench of 2 cells with the learned potential PET-MAD, 64 runs (165 atoms): 2,097 to 5,542 s each on 4 vCPUs (AMD EPYC, Intel Xeon).", "r²SCAN relaxation in our DFT code, 128 runs (165 atoms): 341 to 6,477 s each on 16 vCPUs (AMD EPYC, Intel Xeon).", "HSE06 single point in our DFT code, 4 runs (165 atoms): 601 to 777 s each on 16 vCPUs (AMD EPYC)."]}